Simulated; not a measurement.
{"formula": "RbKAl2Cl8", "space_group": "R-3", "property": "effective masses", "method": {"name": "r²SCAN+rVV10 without spin–orbit coupling or phonons, as the bare bands' conductivity masses, averaged over each edge's carriers at 300 K", "program": "The DFT code and BoltzTraP2 26.3.1", "known_error": "We have no test on bands as narrow as its holes', whose masses depend strongly on the functional, and whose real carriers often hop as small polarons, while in our tests the electrons' masses of 12 semiconductors were 8% off HSE06's."}, "notes": ["A carrier's mass is the harmonic mean over directions.", "The distance to the next band is the least at one k-point, among the states within 0.1 eV of the edge.", "Spin–orbit coupling splits a degenerate valence top, and can make the holes' density-of-states mass lighter.", "The remaining notes are on the crystal's structure and ground state.", "The gap of a halide in r²SCAN+rVV10 is typically 25 to 35% too narrow, by our tests."], "values": {"electron_mass_mₑ": 0.44, "electron_masses_by_direction_mₑ": {"in the ab plane": 0.43, "along c": 0.46}, "electron_density_of_states_mass_mₑ": 0.43, "effective_density_of_conduction_states_at_300_K_per_cm3": 7.2e+18, "conduction_bottom_at": "Γ", "distance_to_the_next_conduction_band_eV": 1.47, "hole_mass_mₑ": 11, "hole_masses_by_direction_mₑ": {"in the ab plane": 15, "along c": 7.2}, "hole_density_of_states_mass_mₑ": 20, "effective_density_of_valence_states_at_300_K_per_cm3": 2.2e+21, "valence_top_at": "Γ", "distance_to_the_next_valence_band_eV": 0.0}, "structure": {"cell": {"a": 6.62, "c": 27.223}, "sites": [["Rb", "3a", 0, 0, 0], ["K", "3b", 0, 0, 0.5], ["Al", "6c", 0, 0, 0.2575], ["Cl", "6c", 0, 0, 0.3361], ["Cl", "18f", 0.0021, 0.395, 0.4353]], "relaxed_in": "r²SCAN+rVV10", "starting_structure": "a calculated one from the Alexandria database"}, "ground_state": {"method": "r²SCAN+rVV10", "program": "dft", "energy_above_hull_meV_per_atom": 7, "magnetic_order": "none"}, "notes_on_the_results": {"notes": ["Two bands meet at the valence top, to within 5 meV."]}, "run_times": {"this_property": ["r²SCAN+rVV10 single point with band energies, 5 runs (12 atoms, 32 k-points): from 8 s (bands at 35 k-points) to 25 s (bands at 320 k-points) on 16 vCPUs (Intel Xeon), summing to 85 s.", "BoltzTraP2, band interpolation and Boltzmann transport (12 atoms, 8 bands, 532 irreducible k-points): 6 s on 4 vCPUs (AMD EPYC).", "Together these used 23 vCPU-minutes."]}}